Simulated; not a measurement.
{"formula": "NaVO2F2", "space_group": "P2_1", "property": "spin–orbit splittings at the band edges", "method": {"name": "r²SCAN with spin–orbit coupling", "program": "dft", "known_error": "In our tests on 11 semiconductors with no atom heavier than tellurium, r²SCAN's split-off energies were typically 5% under the measured ones (in Carrier and Wei, arXiv:cond-mat/0403409), while its gaps are usually too narrow, and its spin splittings have had only one test against measurement (Sakano et al., arXiv:1205.3005)."}, "notes": ["The bands, and so the gap, were made self-consistent with spin–orbit coupling, with no atom moved.", "Coordinates of k are in the reciprocal axes of the conventional cell.", "The remaining notes are on the crystal's structure and ground state.", "In a chromate or an alkali metal's vanadate, the gap in r²SCAN can be too wide, as four were by 15 to 23% in our tests."], "values": {"r²SCAN_gap_without_the_coupling_eV": 2.62, "r²SCAN_gap_with_the_coupling_eV": 2.62, "valence_top_at": "near k = (0, 0.32, 0.5)", "conduction_bottom_at": "near k = (0.5, 0, −0.04)", "valence_spin_splitting_meV": 0, "conduction_spin_splitting_meV": 0, "conduction_spin_splitting_coefficient_α_eV_Å": "under 0.05"}, "structure": {"cell": {"a": 6.38, "b": 3.532, "c": 7.151, "beta": 109.55}, "sites": [["Na", "2a", 0.1294, 0, 0.2143], ["V", "2a", 0.3638, 0.0394, 0.7854], ["O", "2a", 0.2162, 0.0427, 0.5582], ["O", "2a", 0.4065, 0.5116, 0.8598], ["F", "2a", 0.1237, 0.9988, 0.8873], ["F", "2a", 0.3587, 0.4985, 0.2423]], "relaxed_in": "r²SCAN", "starting_structure": "a measured one from the Crystallography Open Database"}, "ground_state": {"method": "r²SCAN", "program": "dft", "energy_above_hull_meV_per_atom": 0, "magnetic_order": "none"}, "notes_on_the_results": {"notes": ["Without the coupling, neither edge is a threefold level that lies clear of the other bands, so no split-off energy is given.", "Spins at the valence edge: the band's two branches lie within 1 meV of each other. The edge is a valley away from the k-points at which time reversal makes them meet, so it has no linear coefficient.", "Spins at the conduction edge: the band's two branches lie within 1 meV of each other. Near the zone-boundary point k = (0.5, 0, 0) they have no splitting that is linear in k, or one with a coefficient under 0.05 eV Å."]}, "run_times": {"this_property": ["r²SCAN+SOC single point with band energies (12 atoms, 60 k-points, with a search for the band edges over many further k-points): 23 s on 16 vCPUs (AMD EPYC)."]}}